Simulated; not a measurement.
{"material": "RuAl(110) on Sc₂O₃(110) (bixbyite structure)", "family": "metal films on oxides and halides", "design": {"metal": "RuAl(110)", "substrate": "Sc2O3(110)"}, "interface": "RuAl(110) on Sc₂O₃(110) (bixbyite structure)", "metal_structure": "caesium chloride", "model": "A clean film on a clean face, at 0 K. It is strained to a common cell with at least six of its atoms to a layer, and never to a smaller one or a multiple of that, even where the two lattices match, so it usually meets the face at many different sites. The work of adhesion is the work to part them, or twice the metal's surface energy if that is less. The contact angle follows from it by the Young–Dupré equation.", "method": "r²SCAN+rVV10 with PAW at 450 eV, in the DFT code. The learned potential PET-MAD searched for the face's reconstruction and the film's placing, and DFT relaxed the lowest that it found, with the ceramic's lower half held and the film's outer layers rigid. There is no dipole correction. Each material's crystal and surface energy, and an insulator's band edges, were calculated once beforehand, and aren't among this design's timed runs.", "check_against_measurements": {"summary": "The work of adhesion was compared with published wetting, mostly read at second hand (Harding 1970, Ogino 1973, Li 1992, Gladkikh 2015, and others). Nearly all is of liquid drops, whose works were divided by 0.78, the median ratio of the liquids' measured tensions to the calculated surface energies. On 46 pairs, changes were 0.73 J/m² off, against 0.84 for predicting none, but changes of substrate alone were no better than predicting none, and Fe, Co and Ni on silica came out about 1 J/m² too low. So the least change is supported only for a change of metal. A single contact angle, fitted to all pairs, does better, at 0.60. Pairs that reacted in the laboratory were left out, though some are allowed here, such as Ti on MgO. The angle was not scored, and the height and the barrier are unchecked. Three pairs that were found later, on Y₂O₃ and BaTiO₃, were missed by 0.4 to 0.6 J/m², and leave those figures nearly as they are. Only 16 of the listed crystals were compared, so the rest are unchecked, as are films of Sb, Bi and compounds.", "properties": {"work of adhesion": {"bar": "missed, with an error in a change of 0.73 J/m² where at most 0.45 was allowed, and 73% of signs right where 80% were needed", "least_change_taken_as_resolved": "0.8 J/m²"}}, "failed": {"a work of adhesion's change between two substrates": "an error in a change of 0.68 J/m², against a bar of 0.45 and 0.60 for predicting no change"}}, "known_limit": "The work to part is the strained film's, while the metal's surface energy is the unstrained one. The contact angle, the cap on the work of adhesion and any interface energy therefore mix the two, and may be biased where the strain changes the film's area by over 5%, as it does in this cell. The size of that bias wasn't calculated.", "warnings": ["The film is perfectly ordered, and none of its elements is let gather at a face. Its contact angle is only formal."], "work_of_adhesion_J_per_m2": 1.34, "work_to_part_J_per_m2": 1.34, "work_to_part_before_sides_relax_J_per_m2": 1.84, "work_to_part_by_PET_MAD_J_per_m2": 1.05, "given_back_as_sides_relax_J_per_m2": {"film": 0.33, "ceramic": 0.17}, "contact_angle_degrees": 120, "metal_surface_energy_J_per_m2": 2.7, "ceramic_surface_energy_mean_of_both_faces_J_per_m2": 1.65, "first_layer_above_highest_ceramic_atom_angstrom": 2.16, "first_layer_to_nearest_ceramic_atom": {"Al–Sc": {"least_angstrom": 2.76, "mean_angstrom": 3.12, "film_atoms": 6, "film_atoms_near_the_least": 3, "near_means_within_angstrom": 0.35}, "Al–O": {"least_angstrom": 1.85, "mean_angstrom": 3.03, "film_atoms": 6, "film_atoms_near_the_least": 1, "near_means_within_angstrom": 0.35}, "Ru–Sc": {"least_angstrom": 2.79, "mean_angstrom": 3.09, "film_atoms": 6, "film_atoms_near_the_least": 4, "near_means_within_angstrom": 0.35}, "Ru–O": {"least_angstrom": 2.22, "mean_angstrom": 2.63, "film_atoms": 6, "film_atoms_near_the_least": 3, "near_means_within_angstrom": 0.35}}, "in_the_top_angstrom_of_a_cell_of_the_bare_face": "6 O and 4 Sc", "area_angstrom2": 68.1, "film_principal_strains": [-0.0485, -0.0485], "angle_as_laid_between_film_shortest_in_plane_bond_and_face_shortest_repeat_degrees": 15.8, "k_mesh": [3, 3, 1], "electron_barrier_with_HSE06_edges_eV": 2.3, "ceramic_HSE06_gap_on_its_mesh_eV": 5.7, "barrier_range_over_the_middle_atoms_eV": 0.29, "barrier_definition": "The bulk's HSE06 conduction edge, lined up on the electrostatic potential at the slab's middle atoms, less the slab's r²SCAN+rVV10 Fermi level. The range is the span of those atoms' line-ups. That span is between single sites of a thin, relaxed slab, and isn't the mean's error. In 173 test designs the innermost atoms alone moved the mean by at most about 0.25 eV.", "bulk_HSE06_and_r2SCAN_edges_seconds_on_16_CPUs": 738, "crystals": ["RuAl is indexed in Pm-3m, with a = 2.977 Å, as DFT relaxed it. It started from the Crystallography Open Database's entry 1527371, which PET-MAD relaxed first."], "structure_relaxed_by_PET_MAD": {"cell_angstrom": [[-2.833, 8.012, 0.0], [-8.498, 0.0, 0.0], [0.0, 0.0, 32.202]], "elements": ["Sc", "O", "O", "O", "Sc", "Sc", "O", "O", "O", "Sc", "O", "Sc", "O", "O", "Sc", "Sc", "O", "O", "Sc", "O", "Sc", "O", "O", "O", "Sc", "Sc", "O", "O", "O", "Sc", "O", "Sc", "O", "O", "Sc", "Sc", "O", "O", "Sc", "O", "Sc", "O", "O", "O", "Sc", "Sc", "O", "O", "O", "Sc", "O", "Sc", "O", "O", "Sc", "Sc", "O", "O", "Sc", "O", "Sc", "O", "O", "O", "Sc", "Sc", "O", "O", "O", "Sc", "O", "Sc", "O", "O", "Sc", "Sc", "O", "O", "Sc", "O", "Al", "Al", "Al", "Al", "Al", "Al", "Ru", "Ru", "Ru", "Ru", "Ru", "Ru", "Al", "Al", "Al", "Al", "Al", "Al", "Ru", "Ru", "Ru", "Ru", "Ru", "Ru", "Al", "Al", "Al", "Al", "Al", "Al", "Ru", "Ru", "Ru", "Ru", "Ru", "Ru", "Al", "Al", "Al", "Al", "Al", "Al", "Ru", "Ru", "Ru", "Ru", "Ru", "Ru"], "positions_angstrom": [[-7.443, 5.086, 5.617], [-3.142, 1.201, 5.5], [-3.72, 6.732, 5.508], [-8.065, 7.026, 5.58], [-4.467, 2.662, 5.794], [-10.151, 6.725, 5.796], [-7.642, 0.672, 5.874], [-9.337, 4.728, 5.83], [-6.386, 3.327, 5.669], [-1.221, 0.722, 5.96], [-3.653, 3.979, 7.0], [-6.903, 7.855, 7.01], [-6.36, 5.746, 7.156], [-9.188, 2.316, 7.304], [-4.261, 5.977, 7.326], [-7.137, 2.012, 7.245], [-5.024, 1.665, 7.42], [-2.196, 6.198, 7.683], [-1.625, 4.112, 7.621], [-4.843, 7.965, 7.674], [-4.477, 3.147, 8.888], [-7.681, 0.73, 8.933], [-7.677, 7.304, 8.915], [-6.605, 3.238, 8.996], [-6.884, 5.288, 9.134], [-1.202, 1.279, 9.107], [-8.908, 4.862, 9.195], [-4.722, 5.174, 9.267], [-2.437, 3.002, 9.269], [-9.705, 6.878, 9.362], [-2.162, 0.096, 10.507], [-6.889, 1.864, 10.559], [-4.737, 2.042, 10.587], [-2.42, 5.863, 10.77], [-7.082, 8.01, 10.808], [-1.422, 4.009, 10.836], [-8.91, 2.149, 10.91], [-6.601, 5.97, 11.083], [-4.452, 6.153, 11.085], [-9.168, 7.912, 11.157], [-1.618, 1.146, 12.317], [-8.919, 5.0, 12.428], [-6.599, 2.813, 12.418], [-2.422, 3.134, 12.492], [-10.116, 6.727, 12.567], [-4.458, 2.72, 12.572], [-4.734, 4.776, 12.685], [-3.66, 0.728, 12.729], [-3.652, 7.285, 12.749], [-6.883, 4.868, 12.826], [-9.32, 8.003, 14.009], [-9.718, 3.858, 14.053], [-0.685, 1.771, 14.084], [-6.326, 6.342, 14.258], [-7.094, 2.0, 14.273], [-4.246, 6.014, 14.307], [-2.166, 5.679, 14.414], [-5.012, 2.233, 14.59], [-4.471, 0.142, 14.508], [-7.675, 4.011, 14.63], [-10.144, 7.118, 15.846], [-4.84, 4.748, 15.957], [-2.049, 3.266, 15.88], [-3.762, 7.237, 15.986], [-1.228, 1.279, 16.076], [-6.86, 5.293, 16.075], [-3.271, 0.87, 16.137], [-7.563, 1.176, 16.187], [-8.114, 6.975, 16.209], [-4.058, 2.853, 16.358], [-7.767, 4.075, 17.376], [-4.041, 5.837, 17.554], [-10.446, 6.031, 17.668], [-5.241, 1.823, 17.839], [-1.327, 4.064, 17.672], [-7.138, 8.001, 17.649], [-5.998, 6.353, 17.911], [-0.884, 2.013, 18.039], [-7.286, 2.233, 17.857], [-3.496, 3.873, 18.111], [-2.403, 0.78, 20.294], [-3.264, 3.486, 19.913], [-7.062, 2.126, 20.576], [-4.19, 6.146, 20.496], [-8.015, 4.766, 20.25], [-8.879, 7.468, 20.321], [0.04, 0.131, 20.307], [-0.887, 2.713, 20.098], [-4.796, 1.487, 19.995], [-1.845, 5.562, 20.071], [-5.639, 4.119, 20.338], [-6.504, 6.723, 20.014], [-0.462, 1.482, 22.425], [-1.389, 4.139, 22.302], [-5.164, 2.773, 22.415], [-2.324, 6.778, 22.411], [-6.101, 5.484, 22.409], [-4.217, 0.132, 22.326], [-4.705, 7.491, 22.47], [-2.823, 2.152, 22.357], [-6.572, 0.767, 22.494], [-3.727, 4.767, 22.44], [-7.54, 3.489, 22.489], [-8.452, 6.132, 22.409], [-2.33, 0.794, 24.597], [-3.274, 3.464, 24.597], [-7.052, 2.129, 24.597], [-4.219, 6.135, 24.597], [-7.996, 4.8, 24.597], [-8.94, 7.47, 24.597], [0.03, 0.126, 24.597], [-0.914, 2.797, 24.597], [-4.691, 1.461, 24.597], [-1.858, 5.467, 24.597], [-5.635, 4.132, 24.597], [-6.579, 6.803, 24.597], [-0.442, 1.461, 26.702], [-1.386, 4.132, 26.702], [-5.163, 2.797, 26.702], [-2.33, 6.803, 26.702], [-6.107, 5.467, 26.702], [-4.219, 0.126, 26.702], [-4.691, 7.47, 26.702], [-2.802, 2.129, 26.702], [-6.579, 0.794, 26.702], [-3.747, 4.8, 26.702], [-7.524, 3.464, 26.702], [-8.468, 6.135, 26.702]]}, "structure_relaxed_by_DFT": {"cell_angstrom": [[-2.833, 8.012, 0.0], [-8.498, 0.0, 0.0], [0.0, 0.0, 32.202]], "elements": ["Sc", "O", "O", "O", "Sc", "Sc", "O", "O", "O", "Sc", "O", "Sc", "O", "O", "Sc", "Sc", "O", "O", "Sc", "O", "Sc", "O", "O", "O", "Sc", "Sc", "O", "O", "O", "Sc", "O", "Sc", "O", "O", "Sc", "Sc", "O", "O", "Sc", "O", "Sc", "O", "O", "O", "Sc", "Sc", "O", "O", "O", "Sc", "O", "Sc", "O", "O", "Sc", "Sc", "O", "O", "Sc", "O", "Sc", "O", "O", "O", "Sc", "Sc", "O", "O", "O", "Sc", "O", "Sc", "O", "O", "Sc", "Sc", "O", "O", "Sc", "O", "Al", "Al", "Al", "Al", "Al", "Al", "Ru", "Ru", "Ru", "Ru", "Ru", "Ru", "Al", "Al", "Al", "Al", "Al", "Al", "Ru", "Ru", "Ru", "Ru", "Ru", "Ru", "Al", "Al", "Al", "Al", "Al", "Al", "Ru", "Ru", "Ru", "Ru", "Ru", "Ru", "Al", "Al", "Al", "Al", "Al", "Al", "Ru", "Ru", "Ru", "Ru", "Ru", "Ru"], "positions_angstrom": [[-7.443, 5.086, 5.617], [-3.142, 1.201, 5.5], [-3.72, 6.732, 5.508], [-8.065, 7.026, 5.58], [-4.467, 2.662, 5.794], [-10.151, 6.725, 5.796], [-7.642, 0.672, 5.874], [-9.337, 4.728, 5.83], [-6.386, 3.327, 5.669], [-1.221, 0.722, 5.96], [-3.653, 3.979, 7.0], [-6.903, 7.855, 7.01], [-6.36, 5.746, 7.156], [-9.188, 2.316, 7.304], [-4.261, 5.977, 7.326], [-7.137, 2.012, 7.245], [-5.024, 1.665, 7.42], [-2.196, 6.198, 7.683], [-1.625, 4.112, 7.621], [-4.843, 7.965, 7.674], [-4.477, 3.147, 8.888], [-7.681, 0.73, 8.933], [-7.677, 7.304, 8.915], [-6.605, 3.238, 8.996], [-6.884, 5.288, 9.134], [-1.202, 1.279, 9.107], [-8.908, 4.862, 9.195], [-4.722, 5.174, 9.267], [-2.437, 3.002, 9.269], [-9.705, 6.878, 9.362], [-2.162, 0.096, 10.507], [-6.889, 1.864, 10.559], [-4.737, 2.042, 10.587], [-2.42, 5.863, 10.77], [-7.082, 8.01, 10.808], [-1.422, 4.009, 10.836], [-8.91, 2.149, 10.91], [-6.601, 5.97, 11.083], [-4.452, 6.153, 11.085], [-9.168, 7.912, 11.157], [-1.619, 1.146, 12.318], [-8.908, 4.999, 12.407], [-6.6, 2.815, 12.407], [-2.423, 3.138, 12.481], [-10.117, 6.723, 12.567], [-4.456, 2.721, 12.574], [-4.729, 4.774, 12.67], [-3.654, 0.725, 12.718], [-3.652, 7.288, 12.739], [-6.877, 4.868, 12.83], [-9.312, 8.011, 13.98], [-9.704, 3.859, 14.043], [-0.67, 1.772, 14.06], [-6.318, 6.342, 14.244], [-7.084, 2.004, 14.275], [-4.244, 6.015, 14.301], [-2.165, 5.673, 14.379], [-5.002, 2.237, 14.572], [-4.466, 0.145, 14.507], [-7.669, 4.014, 14.621], [-10.146, 7.123, 15.814], [-4.817, 4.742, 15.935], [-2.025, 3.269, 15.859], [-3.77, 7.246, 15.95], [-1.21, 1.285, 16.065], [-6.845, 5.304, 16.084], [-3.256, 0.871, 16.119], [-7.556, 1.184, 16.172], [-8.106, 6.993, 16.182], [-4.04, 2.851, 16.345], [-7.753, 4.067, 17.366], [-4.018, 5.838, 17.52], [-10.436, 6.0, 17.509], [-5.237, 1.829, 17.763], [-1.312, 4.067, 17.639], [-7.141, 8.003, 17.624], [-5.99, 6.356, 17.833], [-0.876, 2.014, 18.004], [-7.278, 2.225, 17.868], [-3.443, 3.87, 18.098], [-2.467, 0.757, 20.341], [-3.262, 3.487, 19.894], [-7.073, 2.13, 20.619], [-4.195, 6.156, 20.515], [-8.043, 4.728, 20.318], [-8.857, 7.467, 20.348], [0.037, 0.129, 20.338], [-0.898, 2.672, 20.128], [-4.833, 1.529, 19.956], [-1.858, 5.54, 20.182], [-5.633, 4.12, 20.441], [-6.505, 6.659, 19.981], [-0.476, 1.476, 22.487], [-1.407, 4.131, 22.368], [-5.187, 2.75, 22.52], [-2.349, 6.767, 22.475], [-6.123, 5.495, 22.514], [-4.234, 0.128, 22.363], [-4.718, 7.489, 22.49], [-2.838, 2.153, 22.387], [-6.595, 0.751, 22.515], [-3.768, 4.751, 22.455], [-7.545, 3.486, 22.528], [-8.47, 6.126, 22.441], [-2.349, 0.789, 24.629], [-3.293, 3.46, 24.629], [-7.07, 2.124, 24.629], [-4.237, 6.13, 24.629], [-8.014, 4.795, 24.629], [-8.959, 7.466, 24.629], [0.012, 0.121, 24.629], [-0.932, 2.792, 24.629], [-4.71, 1.456, 24.629], [-1.877, 5.463, 24.629], [-5.654, 4.127, 24.629], [-6.598, 6.798, 24.629], [-0.46, 1.457, 26.734], [-1.405, 4.127, 26.734], [-5.182, 2.792, 26.734], [-2.349, 6.798, 26.734], [-6.126, 5.463, 26.734], [-4.237, 0.121, 26.734], [-4.709, 7.466, 26.734], [-2.821, 2.124, 26.734], [-6.598, 0.789, 26.734], [-3.765, 4.795, 26.734], [-7.542, 3.46, 26.734], [-8.486, 6.13, 26.734]]}, "run_times": ["search of a film's placings with PET-MAD (128 atoms): 70 s on 16 vCPUs (AMD EPYC).", "r²SCAN+rVV10 relaxation of a slab, 5 runs (48 to 128 atoms): 37 to 299 s each on 16 vCPUs (AMD EPYC).", "r²SCAN+rVV10 levels of a slab (128 atoms): 58 s on 16 vCPUs (AMD EPYC)."]}